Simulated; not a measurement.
{"series": "Ions by the loss of X from GeMeX2, in the gas", "what_changes": "the ligand X", "about": "These values are gathered from the members' own records, and the series may have further members that aren't given here. A pair of members is compared in the methods that have both. The methods disagree on it if two put it in opposite orders, each by more than any stated margin, and it's otherwise too close to tell if one is within that margin. Signs are counted likewise. A percentage is null where the mean size is within the margin. Agreement between methods doesn't show that they're right.", "quantities": [{"quantity": "the threshold at 0 K of dissociative attachment, with the electron on what is lost, in eV", "methods_and_checks": ["A threshold is the least energy that an electron has to bring for the parts at rest, with no barrier or resonance calculated, and a negative one means that the step gives out energy. Single points in PySCF, in a triple-zeta basis with diffuse functions (quadruple zeta for CCSD(T)), on ωB97X-D3(BJ) structures, with a shared spin–orbit shift and, unless the value is vertical, zero-point energy. A member may never have been made. Each ion has the lowest form that any start reached. Other isomers weren't searched for, and may lie lower. Thresholds of attachment aren't checked against measurements."], "members": [{"member": "e⁻ + GeH2Me → GeHMe + H⁻ (X = H)", "ωB97M-V": 1.54, "PBE0-D3(BJ)": 1.8, "r²SCAN-D4": 1.85, "B2GP-PLYP-D3(BJ)": 1.83, "CCSD(T)": 1.66}, {"member": "e⁻ + GeMeF2 → GeMeF + F⁻ (X = F)", "ωB97M-V": 0.46, "PBE0-D3(BJ)": 0.63, "r²SCAN-D4": 0.78, "B2GP-PLYP-D3(BJ)": 0.52, "CCSD(T)": 0.52}, {"member": "e⁻ + GeMeCl2 → GeMeCl + Cl⁻ (X = Cl)", "ωB97M-V": -1.02, "PBE0-D3(BJ)": -0.8, "r²SCAN-D4": -0.74, "B2GP-PLYP-D3(BJ)": -0.9, "CCSD(T)": -0.97}, {"member": "e⁻ + GeMeBr2 → GeMeBr + Br⁻ (X = Br)", "ωB97M-V": -1.29, "PBE0-D3(BJ)": -1.06, "r²SCAN-D4": -1.02, "B2GP-PLYP-D3(BJ)": -1.15, "CCSD(T)": -1.27}, {"member": "e⁻ + GeMeI2 → GeMeI + I⁻ (X = I)", "ωB97M-V": -1.58, "PBE0-D3(BJ)": -1.33, "r²SCAN-D4": -1.32, "B2GP-PLYP-D3(BJ)": -1.38, "CCSD(T)": -1.54}, {"member": "e⁻ + GeMe(NH2)2 → GeMe(NH2) + NH2⁻ (X = NH2, amido)", "ωB97M-V": 1.16, "PBE0-D3(BJ)": 1.38, "r²SCAN-D4": 1.39, "B2GP-PLYP-D3(BJ)": 1.24, "CCSD(T)": 1.15}, {"member": "e⁻ + GeMe(OH)2 → GeMe(OH) + OH⁻ (X = OH, hydroxo)", "ωB97M-V": 0.96, "PBE0-D3(BJ)": 1.17, "r²SCAN-D4": 1.23, "B2GP-PLYP-D3(BJ)": 1.02, "CCSD(T)": 0.97}, {"member": "e⁻ + GeMe(OMe)2 → GeMe(OMe) + OCH3⁻ (X = OMe, methoxo)", "ωB97M-V": 0.57, "PBE0-D3(BJ)": 0.7, "r²SCAN-D4": 0.75, "B2GP-PLYP-D3(BJ)": 0.68, "CCSD(T)": 0.65}], "agreement": {"margin": 0.05, "all methods": {"on_each_member's_sign": {"agree": 8, "disagree": 0}, "on_each_pair's_order": {"agree": 27, "disagree": 0, "too_close_to_tell": 1}}, "PBE0-D3(BJ) against ωB97M-V": {"on_each_member's_sign": {"agree": 8, "disagree": 0}, "on_each_pair's_order": {"agree": 28, "disagree": 0}, "mean_difference": 0.211, "mean_absolute_difference_as_percent_of_the_mean_size": 19.7, "mean_absolute_difference_in_changes_between_members_as_percent_of_their_mean_size": 3.4}, "r²SCAN-D4 against ωB97M-V": {"on_each_member's_sign": {"agree": 8, "disagree": 0}, "on_each_pair's_order": {"agree": 27, "disagree": 0, "too_close_to_tell": 1}, "mean_difference": 0.265, "mean_absolute_difference_as_percent_of_the_mean_size": 24.7, "mean_absolute_difference_in_changes_between_members_as_percent_of_their_mean_size": 3.6}, "B2GP-PLYP-D3(BJ) against ωB97M-V": {"on_each_member's_sign": {"agree": 8, "disagree": 0}, "on_each_pair's_order": {"agree": 28, "disagree": 0}, "mean_difference": 0.133, "mean_absolute_difference_as_percent_of_the_mean_size": 12.4, "mean_absolute_difference_in_changes_between_members_as_percent_of_their_mean_size": 6.2}, "CCSD(T) against ωB97M-V": {"on_each_member's_sign": {"agree": 8, "disagree": 0}, "on_each_pair's_order": {"agree": 28, "disagree": 0}, "mean_difference": 0.0463, "mean_absolute_difference_as_percent_of_the_mean_size": 4.5, "mean_absolute_difference_in_changes_between_members_as_percent_of_their_mean_size": 3.5}}}, {"quantity": "the threshold at 0 K of dissociative ionisation, in eV", "methods_and_checks": ["A threshold is the least energy that an electron has to bring for the parts at rest, with no barrier or resonance calculated, and a negative one means that the step gives out energy. Single points in PySCF, in a triple-zeta basis with diffuse functions (quadruple zeta for CCSD(T)), on ωB97X-D3(BJ) structures, with a shared spin–orbit shift and, unless the value is vertical, zero-point energy. A member may never have been made. Each ion has the lowest form that any start reached. Other isomers weren't searched for, and may lie lower. The check that follows covers only the members that are marked as within it. On 16 measured thresholds of dissociative ionisation (of halomethanes, three hydrides and three carbonyls), ωB97M-V is off by a mean of 0.25 eV (2.1%), which passes the limit of 3% that was set beforehand, as do its trends."], "members": [{"member": "e⁻ + GeH2Me → GeHMe⁺ (rearranged) + H + 2 e⁻ (X = H)", "note": "GeHMe⁺ has 1 stretched or broken Ge–H bond (2.23 Å) and 1 new C–H contact at a bonding distance (1.11 Å). So this value isn't comparable with an intact ion's.", "ωB97M-V": 10.44, "PBE0-D3(BJ)": 10.56, "r²SCAN-D4": 10.8, "B2GP-PLYP-D3(BJ)": 10.52, "CCSD(T)": 10.7}, {"member": "e⁻ + GeMeF2 → GeMeF⁺ + F + 2 e⁻ (X = F)", "ωB97M-V": 12.82, "PBE0-D3(BJ)": 12.78, "r²SCAN-D4": 12.94, "B2GP-PLYP-D3(BJ)": 12.86, "CCSD(T)": 12.97}, {"member": "e⁻ + GeMeCl2 → GeMeCl⁺ + Cl + 2 e⁻ (X = Cl)", "ωB97M-V": 11.35, "PBE0-D3(BJ)": 11.4, "r²SCAN-D4": 11.46, "B2GP-PLYP-D3(BJ)": 11.35, "CCSD(T)": 11.42}, {"member": "e⁻ + GeMeBr2 → GeMeBr⁺ + Br + 2 e⁻ (X = Br)", "ωB97M-V": 10.6, "PBE0-D3(BJ)": 10.74, "r²SCAN-D4": 10.81, "B2GP-PLYP-D3(BJ)": 10.69, "CCSD(T)": 10.71}, {"member": "e⁻ + GeMeI2 → GeMeI⁺ + I + 2 e⁻ (X = I)", "ωB97M-V": 9.8, "PBE0-D3(BJ)": 9.96, "r²SCAN-D4": 9.96, "B2GP-PLYP-D3(BJ)": 9.9, "CCSD(T)": 9.87}, {"member": "e⁻ + GeMe(NH2)2 → GeMe(NH2)⁺ + NH2 + 2 e⁻ (X = NH2, amido)", "ωB97M-V": 9.99, "PBE0-D3(BJ)": 9.98, "r²SCAN-D4": 9.96, "B2GP-PLYP-D3(BJ)": 10.0, "CCSD(T)": 10.1}, {"member": "e⁻ + GeMe(OH)2 → GeMe(OH)⁺ + OH + 2 e⁻ (X = OH, hydroxo)", "ωB97M-V": 11.11, "PBE0-D3(BJ)": 11.08, "r²SCAN-D4": 11.14, "B2GP-PLYP-D3(BJ)": 11.16, "CCSD(T)": 11.28}, {"member": "e⁻ + GeMe(OMe)2 → GeMe(OMe)⁺ + OCH3 + 2 e⁻ (X = OMe, methoxo)", "ωB97M-V": 10.28, "PBE0-D3(BJ)": 10.2, "r²SCAN-D4": 10.21, "B2GP-PLYP-D3(BJ)": 10.35, "CCSD(T)": 10.51}], "agreement": {"margin": 0.05, "all methods": {"on_each_member's_sign": {"agree": 8, "disagree": 0}, "on_each_pair's_order": {"agree": 26, "disagree": 0, "too_close_to_tell": 2}}, "PBE0-D3(BJ) against ωB97M-V": {"on_each_member's_sign": {"agree": 8, "disagree": 0}, "on_each_pair's_order": {"agree": 27, "disagree": 0, "too_close_to_tell": 1}, "mean_difference": 0.0388, "mean_absolute_difference_as_percent_of_the_mean_size": 0.7, "mean_absolute_difference_in_changes_between_members_as_percent_of_their_mean_size": 10.1}, "r²SCAN-D4 against ωB97M-V": {"on_each_member's_sign": {"agree": 8, "disagree": 0}, "on_each_pair's_order": {"agree": 26, "disagree": 0, "too_close_to_tell": 2}, "mean_difference": 0.111, "mean_absolute_difference_as_percent_of_the_mean_size": 1.3, "mean_absolute_difference_in_changes_between_members_as_percent_of_their_mean_size": 15.1}, "B2GP-PLYP-D3(BJ) against ωB97M-V": {"on_each_member's_sign": {"agree": 8, "disagree": 0}, "on_each_pair's_order": {"agree": 28, "disagree": 0}, "mean_difference": 0.055, "mean_absolute_difference_as_percent_of_the_mean_size": 0.5, "mean_absolute_difference_in_changes_between_members_as_percent_of_their_mean_size": 4.1}, "CCSD(T) against ωB97M-V": {"on_each_member's_sign": {"agree": 8, "disagree": 0}, "on_each_pair's_order": {"agree": 27, "disagree": 0, "too_close_to_tell": 1}, "mean_difference": 0.146, "mean_absolute_difference_as_percent_of_the_mean_size": 1.4, "mean_absolute_difference_in_changes_between_members_as_percent_of_their_mean_size": 7.7}}}, {"quantity": "the threshold at 0 K of dissociative attachment, with the electron on what remains, in eV", "methods_and_checks": ["A threshold is the least energy that an electron has to bring for the parts at rest, with no barrier or resonance calculated, and a negative one means that the step gives out energy. Single points in PySCF, in a triple-zeta basis with diffuse functions (quadruple zeta for CCSD(T)), on ωB97X-D3(BJ) structures, with a shared spin–orbit shift and, unless the value is vertical, zero-point energy. A member may never have been made. Each ion has the lowest form that any start reached. Other isomers weren't searched for, and may lie lower. Thresholds of attachment aren't checked against measurements."], "members": [{"member": "e⁻ + GeH2Me → GeHMe⁻ + H (X = H)", "ωB97M-V": 1.6, "PBE0-D3(BJ)": 1.56, "r²SCAN-D4": 1.57, "B2GP-PLYP-D3(BJ)": 1.61, "CCSD(T)": 1.61}, {"member": "e⁻ + GeMeF2 → GeMeF⁻ + F (X = F)", "ωB97M-V": 3.21, "PBE0-D3(BJ)": 3.16, "r²SCAN-D4": 3.29, "B2GP-PLYP-D3(BJ)": 3.27, "CCSD(T)": 3.24}, {"member": "e⁻ + GeMeCl2 → GeMeCl⁻ + Cl (X = Cl)", "ωB97M-V": 1.6, "PBE0-D3(BJ)": 1.68, "r²SCAN-D4": 1.71, "B2GP-PLYP-D3(BJ)": 1.63, "CCSD(T)": 1.55}, {"member": "e⁻ + GeMeBr2 → GeMeBr⁻ + Br (X = Br)", "ωB97M-V": 0.85, "PBE0-D3(BJ)": 1.04, "r²SCAN-D4": 1.08, "B2GP-PLYP-D3(BJ)": 0.99, "CCSD(T)": 0.85}, {"member": "e⁻ + GeMeI2 → GeMeI⁻ + I (X = I)", "ωB97M-V": 0.08, "PBE0-D3(BJ)": 0.32, "r²SCAN-D4": 0.3, "B2GP-PLYP-D3(BJ)": 0.29, "CCSD(T)": 0.1}, {"member": "e⁻ + GeMe(NH2)2 → GeMe(NH2)⁻ + NH2 (X = NH2, amido)", "ωB97M-V": 1.92, "PBE0-D3(BJ)": 1.91, "r²SCAN-D4": 1.82, "B2GP-PLYP-D3(BJ)": 1.96, "CCSD(T)": 1.9}, {"member": "e⁻ + GeMe(OH)2 → GeMe(OH)⁻ + OH (X = OH, hydroxo)", "ωB97M-V": 2.44, "PBE0-D3(BJ)": 2.4, "r²SCAN-D4": 2.42, "B2GP-PLYP-D3(BJ)": 2.5, "CCSD(T)": 2.47}, {"member": "e⁻ + GeMe(OMe)2 → GeMe(OMe)⁻ + OCH3 (X = OMe, methoxo)", "ωB97M-V": 1.71, "PBE0-D3(BJ)": 1.64, "r²SCAN-D4": 1.63, "B2GP-PLYP-D3(BJ)": 1.85, "CCSD(T)": 1.83}], "agreement": {"margin": 0.05, "all methods": {"on_each_member's_sign": {"agree": 8, "disagree": 0}, "on_each_pair's_order": {"agree": 26, "disagree": 2}}, "PBE0-D3(BJ) against ωB97M-V": {"on_each_member's_sign": {"agree": 8, "disagree": 0}, "on_each_pair's_order": {"agree": 26, "disagree": 0, "too_close_to_tell": 2}, "mean_difference": 0.0375, "mean_absolute_difference_as_percent_of_the_mean_size": 5.4, "mean_absolute_difference_in_changes_between_members_as_percent_of_their_mean_size": 12.2}, "r²SCAN-D4 against ωB97M-V": {"on_each_member's_sign": {"agree": 8, "disagree": 0}, "on_each_pair's_order": {"agree": 26, "disagree": 1, "too_close_to_tell": 1}, "mean_difference": 0.0513, "mean_absolute_difference_as_percent_of_the_mean_size": 6.5, "mean_absolute_difference_in_changes_between_members_as_percent_of_their_mean_size": 14.0}, "B2GP-PLYP-D3(BJ) against ωB97M-V": {"on_each_member's_sign": {"agree": 8, "disagree": 0}, "on_each_pair's_order": {"agree": 27, "disagree": 0, "too_close_to_tell": 1}, "mean_difference": 0.0863, "mean_absolute_difference_as_percent_of_the_mean_size": 5.1, "mean_absolute_difference_in_changes_between_members_as_percent_of_their_mean_size": 7.3}, "CCSD(T) against ωB97M-V": {"on_each_member's_sign": {"agree": 8, "disagree": 0}, "on_each_pair's_order": {"agree": 27, "disagree": 0, "too_close_to_tell": 1}, "mean_difference": 0.0175, "mean_absolute_difference_as_percent_of_the_mean_size": 2.1, "mean_absolute_difference_in_changes_between_members_as_percent_of_their_mean_size": 5.0}}}]}